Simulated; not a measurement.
{"series": "Reduction of Mo(V) with 3 × fluoride, at a net charge of q, to Mo(IV), with a proton for each electron", "what_changes": "the net charge q, by protons", "about": "These values are gathered from the members' own records, and the series may have further members that aren't given here. A pair of members is compared in the methods that have both. The methods disagree on it if two put it in opposite orders, each by more than any stated margin, and it's otherwise too close to tell if one is within that margin. Signs are counted likewise. A percentage is null where the mean size is within the margin. Agreement between methods doesn't show that they're right.", "quantities": [{"quantity": "standard potential against the hydrogen electrode, in V, with 12 outer waters", "methods_and_checks": ["Single points in def2-TZVPD and SMD water, with any CCSD(T) in a local approximation (DLPNO) and near its basis limit, on B3LYP-D4's structures and vibrations of the lowest forms that a learned potential proposed, at 25 °C. Any CCSD(T) has ωB97M-V's outer waters. All methods share their arrangements, which scatter by about 6 kJ/mol a solute, so small differences between members may be chance. Against 76 potentials that were measured, or follow from measured constants, ωB97M-V's values with 12 outer waters were 0.20 V off on average (34% of their mean size), with a mean error of +0.12. The other methods' average misses were: PBE0-D3(BJ) 0.19, r²SCAN-D4 0.31, CCSD(T) 0.08 (on 12). Between like-charged cases that differ only in the ion or the ligand, the 104 changes were off by 35% of their measured mean size, and 96% of the 83 of 0.2 V or more had the right sign. Within one oxidation state, the 46 changes were off by 14% of their measured mean size, and 100% of the 35 of 0.2 V or more had the right sign. The check of ωB97M-V, whose marks were 0.3 V, 50% and 85%, was passed."], "members": [{"member": "q = 0", "note": "[MoOF₃(H₂O)₂] + H⁺ + e⁻ ⇌ [MoF₃(OH)(H₂O)₂].", "ωB97M-V": -0.2, "PBE0-D3(BJ)": -0.3, "r²SCAN-D4": -0.58}, {"member": "q = −1", "note": "[MoOF₃(OH)(H₂O)]⁻ + H⁺ + e⁻ ⇌ [MoF₃(OH)₂(H₂O)]⁻.", "ωB97M-V": -0.21, "PBE0-D3(BJ)": -0.26, "r²SCAN-D4": -0.55}, {"member": "q = −2", "note": "[MoOF₃(OH)₂]²⁻ + H⁺ + e⁻ ⇌ [MoF₃(OH)₃]²⁻. Its record lists a doubt.", "ωB97M-V": -0.16, "PBE0-D3(BJ)": -0.21, "r²SCAN-D4": -0.53}], "agreement": {"margin": 0.05, "all methods": {"on_each_member's_sign": {"agree": 3, "disagree": 0}, "on_each_pair's_order": {"agree": 0, "disagree": 0, "too_close_to_tell": 3}}, "PBE0-D3(BJ) against ωB97M-V": {"on_each_member's_sign": {"agree": 3, "disagree": 0}, "on_each_pair's_order": {"agree": 0, "disagree": 0, "too_close_to_tell": 3}, "mean_difference": -0.0667, "mean_absolute_difference_as_percent_of_the_mean_size": 35.1, "mean_absolute_difference_in_changes_between_members_as_percent_of_their_mean_size": null}, "r²SCAN-D4 against ωB97M-V": {"on_each_member's_sign": {"agree": 3, "disagree": 0}, "on_each_pair's_order": {"agree": 0, "disagree": 0, "too_close_to_tell": 3}, "mean_difference": -0.363, "mean_absolute_difference_as_percent_of_the_mean_size": 191.2, "mean_absolute_difference_in_changes_between_members_as_percent_of_their_mean_size": null}}}, {"quantity": "standard potential against the hydrogen electrode, in V, with no outer waters", "methods_and_checks": ["Single points in def2-TZVPD and SMD water, with any CCSD(T) in a local approximation (DLPNO) and near its basis limit, on B3LYP-D4's structures and vibrations of the lowest forms that a learned potential proposed, at 25 °C. Each species' form was chosen by ωB97M-V, allowing for outer waters, and so needn't be its lowest without them, or in another method. Against 76 potentials that were measured, or follow from measured constants, ωB97M-V's values with no outer waters were 0.47 V off on average (83% of their mean size), with a mean error of +0.43. The other methods' average misses were: PBE0-D3(BJ) 0.36, r²SCAN-D4 0.27, LC-ωPBE-D3(BJ) 0.44, CCSD(T) 0.29 (on 12). Between like-charged cases that differ only in the ion or the ligand, the 104 changes were off by 29% of their measured mean size, and 99% of the 83 of 0.2 V or more had the right sign. Within one oxidation state, the 46 changes were off by 18% of their measured mean size, and 100% of the 35 of 0.2 V or more had the right sign. The check of ωB97M-V, whose marks were 0.3 V, 50% and 85%, was missed."], "members": [{"member": "q = 0", "note": "[MoOF₃(H₂O)₂] + H⁺ + e⁻ ⇌ [MoF₃(OH)(H₂O)₂].", "ωB97M-V": -0.16, "PBE0-D3(BJ)": -0.24, "r²SCAN-D4": -0.51, "LC-ωPBE-D3(BJ)": -0.1}, {"member": "q = −1", "note": "[MoOF₃(OH)(H₂O)]⁻ + H⁺ + e⁻ ⇌ [MoF₃(OH)₂(H₂O)]⁻.", "ωB97M-V": -0.34, "PBE0-D3(BJ)": -0.44, "r²SCAN-D4": -0.71, "LC-ωPBE-D3(BJ)": -0.29}, {"member": "q = −2", "note": "[MoOF₃(OH)₂]²⁻ + H⁺ + e⁻ ⇌ [MoF₃(OH)₃]²⁻. Its record lists a doubt.", "ωB97M-V": -0.29, "PBE0-D3(BJ)": -0.4, "r²SCAN-D4": -0.69, "LC-ωPBE-D3(BJ)": -0.23}], "agreement": {"margin": 0.05, "all methods": {"on_each_member's_sign": {"agree": 3, "disagree": 0}, "on_each_pair's_order": {"agree": 2, "disagree": 0, "too_close_to_tell": 1}}, "PBE0-D3(BJ) against ωB97M-V": {"on_each_member's_sign": {"agree": 3, "disagree": 0}, "on_each_pair's_order": {"agree": 2, "disagree": 0, "too_close_to_tell": 1}, "mean_difference": -0.0967, "mean_absolute_difference_as_percent_of_the_mean_size": 36.7, "mean_absolute_difference_in_changes_between_members_as_percent_of_their_mean_size": 16.7}, "r²SCAN-D4 against ωB97M-V": {"on_each_member's_sign": {"agree": 3, "disagree": 0}, "on_each_pair's_order": {"agree": 2, "disagree": 0, "too_close_to_tell": 1}, "mean_difference": -0.373, "mean_absolute_difference_as_percent_of_the_mean_size": 141.8, "mean_absolute_difference_in_changes_between_members_as_percent_of_their_mean_size": 27.8}, "LC-ωPBE-D3(BJ) against ωB97M-V": {"on_each_member's_sign": {"agree": 3, "disagree": 0}, "on_each_pair's_order": {"agree": 2, "disagree": 0, "too_close_to_tell": 1}, "mean_difference": 0.0567, "mean_absolute_difference_as_percent_of_the_mean_size": 21.5, "mean_absolute_difference_in_changes_between_members_as_percent_of_their_mean_size": 5.6}}}]}